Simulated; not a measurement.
{"formula": "BiBr2Cl", "space_group": "C2/m", "property": "band gap", "method": {"name": "HSE06, without phonons or spin–orbit coupling, but for the values that name the coupling", "program": "dft", "known_error": "In our tests on 56 compounds of Tl, Pb or Bi, HSE06 without spin–orbit coupling missed the measured gap by 0.5 eV on average, and was usually too wide."}, "notes": ["HSE06's band edges were sought on its k-mesh, at points where the ground state's bands lie at or near their edges, and where its own levels pointed to a narrower gap. So a place that symmetry doesn't fix is usually taken from those bands, and is only rough.", "The change that spin–orbit coupling makes to the gap is from HSE06 made self-consistent with it.", "In our tests on 16 gaps under 4 eV, HSE06 with the coupling was 0.2 eV narrower than measured on average, and it can be 1 eV narrower in an ionic crystal.", "Coordinates of k are in the reciprocal axes of the conventional cell."], "caution": "The crystal's structure or ground state is in some doubt; see the notes after the results.", "values": {"band_gap_eV": 3.6, "gap_type": "indirect", "valence_top_at": "near k = (0.22, 0.05, 0.14)", "conduction_bottom_at": "zone-boundary point k = (0, 0, 0.5)", "least_direct_gap_eV": 3.71, "least_direct_gap_at": "zone-boundary point k = (0, 0, 0.5)", "band_gap_with_spin_orbit_eV": 2.68, "least_direct_gap_with_spin_orbit_eV": 2.77}, "structure": {"cell": {"a": 7.15, "b": 12.079, "c": 6.732, "beta": 110.19}, "sites": [["Bi", "4g", 0, 0.1661, 0], ["Br", "8j", 0.2465, 0.1671, 0.7414], ["Cl", "4i", 0.2235, 0, 0.2469]], "relaxed_in": "r²SCAN+rVV10", "starting_structure": "a calculated one, made by putting other elements into a structure from the Materials Project or the Crystallography Open Database and relaxing it with the learned potential PET-OMat"}, "ground_state": {"method": "r²SCAN+rVV10", "program": "dft", "energy_above_hull_meV_per_atom": 13, "band_gap_eV": 3.12, "band_gap_with_spin_orbit_eV": 2.24, "magnetic_order": "none"}, "notes_on_the_results": {"notes": ["The remaining notes are on the crystal's structure and ground state.", "Learned potentials relaxed some other structures of this formula and put them higher, and DFT didn't calculate them, so one may still be lower."]}, "run_times": {"this_property": ["HSE06 single point with band energies, 2 runs (8 atoms): 10 s (20 k-points, bands at 2 k-points) and 12 s (3×3×3 k-mesh, bands at 9 k-points) on 16 vCPUs (AMD EPYC).", "HSE06+SOC single point with band energies (8 atoms, 20 k-points, bands at 2 k-points): 46 s on 16 vCPUs (AMD EPYC).", "Together these used 18 vCPU-minutes."]}}